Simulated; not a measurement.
{"formula": "InGa7Sb8", "space_group": "F-43m", "property": "core-level binding energy in X-ray photoemission", "of": {"line": "In 3d5/2"}, "method": {"name": "HSE06 without the valence electrons' spin–orbit coupling, with a core electron taken out of one atom in a supercell of 64 atoms, and the valence electrons relaxed (ΔSCF)", "program": "dft", "known_error": "In our tests without moments, this calculation in HSE06 put 15 measured lines of elements past Ti too low by 0.4 to 2.8 eV, so only differences between one element's crystals should be set against measurements."}, "notes": ["The hole leaves the supercell charged. The DFT code adds 0.10 eV for its periodic images, with the electrons' permittivity of 15.9 that it gives in r²SCAN.", "Counted from the valence band's top, an energy tells as much of that top as of the atom's charge, and a spectrum that is counted from the Fermi level would lie higher.", "If the valence band's top is mainly of the p states of Sb, spin–orbit coupling would raise it, and the energy with it, by tenths of an eV.", "The energies are the calculation's own, with no measured line to set their scale. In the supercell, the DFT code's search for a lower state of the electrons was off. Satellites, vibrations and surfaces are left out.", "The remaining notes are on the crystal's structure and ground state.", "With spin–orbit coupling a gap in r²SCAN+rVV10 is usually too narrow, so it needn't be nearer the real one than the gap without."], "caution": "The crystal's structure or ground state is in some doubt; see the notes after the results.", "values": {"binding_energy_from_the_valence_band_top_eV": 441.45, "counted_from": "the valence band's top"}, "structure": {"cell": {"a": 12.317}, "sites": [["In", "4a", 0, 0, 0], ["Ga", "4b", 0.5, 0.5, 0.5], ["Ga", "24g", 0.0002, 0.25, 0.25], ["Sb", "16e", 0.375, 0.375, 0.375], ["Sb", "16e", 0.8707, 0.8707, 0.8707]], "relaxed_in": "r²SCAN+rVV10", "starting_structure": "an ordered model of a disordered alloy, made by putting other elements into a structure from the Materials Project or the Crystallography Open Database and relaxing it with the learned potential PET-OMat"}, "ground_state": {"method": "r²SCAN+rVV10", "program": "dft", "energy_above_hull_meV_per_atom": 10, "magnetic_order": "none"}, "notes_on_the_results": {"notes": ["The same calculation in plain r²SCAN gives 443.98 eV. Part of that difference is the core's own, and alike in all of the element's crystals.", "The remaining notes are on the crystal's structure and ground state.", "In r²SCAN+rVV10, a gap as narrow as this crystal's is often half the real one, or less."]}, "run_times": {"this_property": ["HSE06 single point (16 atoms, 16 k-points): 37 s on 16 vCPUs (AMD EPYC).", "r²SCAN DFPT permittivity and Born charges with their ground state (16 atoms, 4×4×4 k-mesh, 7×7×7 k-mesh for the density and further k-points of its own for the field's response): 1.7 min on 16 vCPUs (AMD EPYC).", "pydefect, image-charge correction: 2 s on 4 vCPUs (AMD EPYC).", "HSE06 ΔSCF core-level binding energy from a ground state and a spin-polarised core-hole run (64 atoms, 4 k-points): 43 min on 32 vCPUs (Intel Xeon).", "r²SCAN+rVV10 single point (16 atoms, 16 k-points): 9 s on 4 vCPUs (AMD EPYC).", "r²SCAN single point (16 atoms, 16 k-points): 9 s on 4 vCPUs (AMD EPYC).", "r²SCAN ΔSCF core-level binding energy from a ground state and a spin-polarised core-hole run (64 atoms, 4 k-points): 61 s on 16 vCPUs (AMD EPYC).", "Together these used 24 vCPU-hours."]}}